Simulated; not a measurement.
{"formula": "Cs2HfTe3O12", "space_group": "R-3m", "property": "effective masses", "method": {"name": "r²SCAN without spin–orbit coupling or phonons, as the bare bands' conductivity masses, averaged over each edge's carriers at 300 K", "program": "The DFT code and BoltzTraP2 26.3.1", "known_error": "In our tests against HSE06 with spin–orbit coupling, r²SCAN's mean masses were 8% off for the electrons of 12 semiconductors and 13% off for the holes of nine, which were mostly too light."}, "notes": ["A carrier's mass is the harmonic mean over directions.", "The distance to the next band is the least at one k-point, among the states within 0.1 eV of the edge.", "Coordinates of k are in the reciprocal axes of the conventional cell.", "The remaining notes are on the crystal's structure and ground state.", "The gap in r²SCAN is typically 20 to 30% too narrow, by our tests."], "structure": {"cell": {"a": 7.255, "c": 18.166}, "sites": [["Cs", "6c", 0, 0, 0.3737], ["Hf", "3a", 0, 0, 0], ["Te", "9d", 0.5, 0, 0.5], ["O", "18h", 0.1304, 0.8696, 0.1882], ["O", "18h", 0.1331, 0.8669, 0.9337]], "relaxed_in": "r²SCAN", "starting_structure": "a calculated one from the Alexandria database"}, "values": {"electron_mass_mₑ": 0.43, "electron_masses_by_direction_mₑ": {"in the ab plane": 0.45, "along c": 0.39}, "electron_density_of_states_mass_mₑ": 0.42, "effective_density_of_conduction_states_at_300_K_per_cm3": 6.8e+18, "conduction_bottom_at": "Γ", "distance_to_the_next_conduction_band_eV": 3.14, "hole_mass_mₑ": 2.9, "hole_masses_by_direction_mₑ": {"in the ab plane": 5.9, "along c": 1.5}, "hole_density_of_states_mass_mₑ": 8.5, "effective_density_of_valence_states_at_300_K_per_cm3": 6.2e+20, "valence_top_at": "near k = (0.2, 0, 1.4)", "distance_to_the_next_valence_band_eV": 0.0}, "ground_state": {"method": "r²SCAN", "program": "dft", "energy_above_hull_meV_per_atom": 0, "magnetic_order": "none"}, "run_times": {"this_property": ["r²SCAN single point with band energies, 3 runs (18 atoms, 50 k-points): from 12 s (bands at 1 k-point) to 16 s (bands at 32 k-points) on 4 vCPUs (Intel Xeon), summing to 43 s.", "r²SCAN single point with band energies, 4 runs (18 atoms, 50 k-points): from 13 s (bands at 320 k-points) to 23 s (bands at 257 k-points) on 16 vCPUs, summing to 73 s.", "BoltzTraP2, band interpolation and Boltzmann transport (18 atoms, 5 bands, 477 irreducible k-points): 13 s on 4 vCPUs (AMD EPYC).", "Together these used 23 vCPU-minutes."]}}